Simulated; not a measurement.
{"formula": "Hf4GaSnN2", "space_group": "P-6m2", "property": "plasma frequency and Fermi velocity", "method": {"name": "r²SCAN", "program": "The DFT code and BoltzTraP2 26.3.1", "known_error": "In our tests on 28 metals, its plasma frequencies missed the measured ones by 13% in the median and were mostly too high, most of all in the magnets Fe and FeSn, at 1.7 and 2.6 times the measured."}, "notes": ["BoltzTraP2 interpolated the bands from 320 irreducible k-points. The sums over the Fermi surface are at 300 K, without spin–orbit coupling. The plasma frequency is Drude's, unscreened. All electrons are taken to have one mean free path λ, which isn't calculated. Correlations that make electrons heavier are left out."], "values": {"plasma_frequency_eV": 4.85, "rms_fermi_velocity_1e5_m_per_s": 6.29, "resistivity_times_mean_free_path_1e-16_ohm_m2": 13.9, "lowest_plasma_frequency_eV": 3.34, "highest_plasma_frequency_eV": 5.46, "resistivity_times_mean_free_path_along_best_axis_1e-16_ohm_m2": 11.6, "resistivity_times_mean_free_path_along_worst_axis_1e-16_ohm_m2": 22.6}, "structure": {"cell": {"a": 3.227, "c": 14.17}, "sites": [["Hf", "2g", 0, 0, 0.3317], ["Hf", "2h", "1/3", "2/3", 0.1538], ["Ga", "1a", 0, 0, 0], ["Sn", "1d", "1/3", "2/3", 0.5], ["N", "2i", "2/3", "1/3", 0.241]], "relaxed_in": "r²SCAN", "starting_structure": "a calculated one from the Open Quantum Materials Database"}, "ground_state": {"method": "r²SCAN", "program": "dft", "energy_above_hull_meV_per_atom": 77, "magnetic_order": "none"}, "notes_on_the_results": {"notes": ["The plasma frequency is 5.46 eV in the ab plane and 3.34 along c, with a root mean square of 4.85. On their own k-mesh, these sums have 0.36 states per eV and atom at the Fermi level.", "The resistivity times λ is 11.6 × 10⁻¹⁶ Ω m² in the ab plane and 22.6 along c, with a harmonic mean of 13.9."]}, "run_times": {"this_property": ["r²SCAN single point with band energies, 2 runs (8 atoms, 432 k-points): 21 s (bands at 72 k-points) and 27 s (bands at 132 k-points) on 4 vCPUs (AMD EPYC).", "r²SCAN single point with band energies, 3 runs (8 atoms, 432 k-points, bands at 320 k-points): 18 to 21 s each on 16 vCPUs (AMD EPYC), summing to 58 s.", "BoltzTraP2, band interpolation and Boltzmann transport, 3 runs (8 atoms, 6 bands): from 7 s (132 irreducible k-points) to 9 s (72 irreducible k-points) on 4 vCPUs (AMD EPYC), summing to 24 s.", "Together these used 20 vCPU-minutes."]}}